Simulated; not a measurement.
{"film": "amorphous AlN", "gas": "Kr", "method": "Plane-wave PAW DFT in VASP 6.6.1, at Γ, in fixed periodic cells with one neutral molecule or atom of the gas. The learned potential PET-MAD-S 1.6, with D3, proposed the sites and paths, and chose the optimiser's steps. Any structure here was then relaxed on r²SCAN+rVV10's own forces, with a cutoff of 400 eV and VASP's standard PAW datasets for most non-metals. Those settings also gave the vibrations, and leave multiple bonds such as N₂'s about 1% too long. Energies are single points at those structures, with more accurate datasets and a cutoff of 600 eV, in r²SCAN+rVV10, rev-vdW-DF2, PBE0-D3(BJ) and r²SCAN. The last lacks long-range dispersion, and any of them may prefer another site or path than the first's. Spin is assumed to be absent. Energies have no zero-point or thermal term, unless they say so.", "cells": "The film is modelled by 6 periodic cells, with no surface, which were chosen from 12 for a low energy and a wide gap. First the learned potential PET-MAD-S 1.6 quenched them from the melt at a median of about 100 K/ps, with springs to keep hot anions from pairing. r²SCAN, in an earlier build of our DFT code, then aged each by keeping whichever of over 100 local disturbances lowered it, and r²SCAN+rVV10 relaxed it to zero stress. This case tried 5 of them, with their atoms relaxed again in VASP.", "check_against_measurements": "This case has no verdict of its own. r²SCAN+rVV10's medians, with zero-point energy, were compared with measurements by marks that were set beforehand. For He, Ne, H₂, O₂, Ar and N₂ in plain, melt-quenched amorphous SiO₂ they're 0.07 eV from silica glass's heats of solution on average, and five bind too strongly. That passes the mark of 0.1 eV, but is 64% of their mean size, so it shows little more than that they're small. SiO₂ of ordinary density that was built by bond switching does the same.", "known_errors": "These are in r²SCAN+rVV10, with percentages of the values' mean size. A case's cells scatter by 0.12 eV (33%) on average, as a standard deviation, so a median of five is itself rough. In cells of 22 films, nearly all of light elements, eight k-points, relaxing at the final settings, or single points in a second code (our DFT code) each moved the value by at most 0.006 eV (under 2%) on average, as did eight copies of the cell with one molecule, in the learned potential. A harder search from another seed found a site more than 0.05 eV lower in 1 of 30 cells, by 0.38 eV (57% of that one).", "film_alone": {"atoms_in_a_cell": {"Al": 54, "N": 54}, "density_g_per_cm3": 3.12, "median_gap_at_Γ_eV": {"r²SCAN+rVV10": 2.69, "rev-vdW-DF2": 2.27, "PBE0-D3(BJ)": 4.21, "r²SCAN": 2.74}}, "definitions": "A cell's energy of solution is that of moving one molecule or atom from the vacuum to the lowest site found in that cell, and is negative where it binds. The gas has to stay whole, with no new covalent bond, though it may bind to a metal's ion, and H₂O, NH₃, HF and H₂ to any cation. The potential relaxed it from dozens of starts in each cell, and r²SCAN+rVV10 from the lowest few of those. A real film also has rare sites that cells so small lack, which could hold the first of a gas more tightly. The gas's vibrations are harmonic, with the film held. One whose force constant is negative or under 0.05 eV/Å² is listed as soft, and is raised to that wherever it's used. The film's strain energy is that of its atoms as they stand, with the gas taken away, minus the relaxed film's. Two of the film's atoms count as bonded up to 0.33 Å beyond their covalent radii's sum, but not a metal to a metal, Si or Ge, nor two cations that only share an edge. A bond is listed as broken or made only if their distance also changes by more than 0.5 Å.", "cells_with_a_value": 5, "median_energy_of_solution_eV": {"r²SCAN+rVV10": 3.65, "rev-vdW-DF2": 3.96, "PBE0-D3(BJ)": 3.21, "r²SCAN": 3.95}, "methods_with_dispersion_agree": {"on_the_sign": true, "spread_eV": 0.75, "as_a_percent_of_r²SCAN+rVV10's": 21}, "r²SCAN+rVV10's_median_with_the_gas's_zero-point_energy_eV": 3.68, "by_cell": {"cell 1": {"energy_above_the_free_gas_eV": {"r²SCAN+rVV10": 3.65, "rev-vdW-DF2": 3.96, "PBE0-D3(BJ)": 3.21, "r²SCAN": 3.95}, "r²SCAN+rVV10": {"zero-point_energy_above_the_free_gas's_eV": 0.03, "gas's_wavenumbers_per_cm": [120, 140, 210], "nearest_contacts_Å": "Kr···Al 2.55, Kr···Al 2.63, Kr···N 2.75, Kr···N 2.83, Kr···Al 2.84, Kr···Al 2.88", "gas's_Bader_charge": -0.14, "from_its_centre_to_the_untouched_film's_nearest_atom_Å": 0.79, "film's_largest_move_Å": "N 2.09", "film's_strain_energy_eV": 1.65, "part_of_that_which_stays_once_the_film_is_relaxed_without_the_gas_eV": 1.19, "film's_bonds_changed": {"broken": {"Al–N": 4}, "made": {"Al–N": 5}}, "film's_atoms_within_4_Å_of_that_centre": "Al 0.33 -0.54 2.48; Al -0.26 2.61 -0.26; N 1.82 -1.26 1.64; N -0.96 -0.03 -2.67; Al 0.54 -1.23 -2.50; Al -2.35 0.70 -1.51; N -1.69 -0.49 2.30; N 0.88 2.37 -1.64; N -1.99 2.22 -0.51; Al 2.39 1.32 -1.49; N 0.90 -2.74 -1.25; N -2.97 -0.82 -0.65; Al -2.59 -1.59 1.03; N 2.23 -0.32 -2.43; N 3.05 1.31 0.27; Al 1.95 -2.67 0.38; Al 0.04 1.54 -3.00; Al 3.29 -0.49 0.78; N 0.39 3.14 1.31; Al 2.03 2.23 1.64; N 1.54 0.98 3.01; N -1.55 -3.17 0.90; Al -0.75 -3.60 -0.83"}}, "cell 2": {"energy_above_the_free_gas_eV": {"r²SCAN+rVV10": 2.5, "rev-vdW-DF2": 2.49, "PBE0-D3(BJ)": 2.15, "r²SCAN": 2.87}, "r²SCAN+rVV10": {"zero-point_energy_above_the_free_gas's_eV": 0.03, "gas's_wavenumbers_per_cm": [130, 160, 200], "nearest_contacts_Å": "Kr···Al 2.61, Kr···Al 2.66, Kr···N 2.73, Kr···N 2.78, Kr···N 2.81, Kr···Al 2.82", "gas's_Bader_charge": -0.13, "from_its_centre_to_the_untouched_film's_nearest_atom_Å": 2.5, "film's_largest_move_Å": "N 0.19", "film's_strain_energy_eV": 0.35, "film's_bonds_changed": "none", "film's_atoms_within_4_Å_of_that_centre": "Al 0.60 0.80 2.41; Al -1.00 -2.26 -0.98; N 0.54 -1.85 -1.93; N 0.14 -1.03 2.58; N -2.17 1.68 -0.59; Al 2.20 -1.52 -0.90; Al -2.03 0.46 -1.93; Al 2.22 1.86 -0.29; Al -2.30 1.31 1.30; N 1.78 1.87 1.54; N 0.72 2.75 -1.05; N -0.86 1.94 2.25; N 2.95 0.28 -0.97; N -2.53 -1.28 -1.42; N -0.66 -3.19 0.59; N -0.55 0.92 -3.14; N -2.97 -0.40 1.54; N 2.30 -2.38 0.82; Al -1.11 3.14 -0.79; Al 0.53 -0.64 -3.39; Al -0.84 -2.67 2.37; Al 1.73 -2.03 2.60; Al -3.82 -0.80 -0.02; Al 0.33 3.45 1.85; Al 0.38 2.68 -2.85"}}, "cell 3": {"energy_above_the_free_gas_eV": {"r²SCAN+rVV10": 3.23, "rev-vdW-DF2": 3.1, "PBE0-D3(BJ)": 2.83, "r²SCAN": 3.61}, "r²SCAN+rVV10": {"zero-point_energy_above_the_free_gas's_eV": 0.03, "gas's_wavenumbers_per_cm": [130, 170, 210], "nearest_contacts_Å": "Kr···N 2.63, Kr···N 2.71, Kr···Al 2.74, Kr···Al 2.78, Kr···N 2.82, Kr···N 2.91", "gas's_Bader_charge": -0.14, "from_its_centre_to_the_untouched_film's_nearest_atom_Å": 1.98, "film's_largest_move_Å": "N 0.76", "film's_strain_energy_eV": 0.56, "film's_bonds_changed": {"made": {"Al–N": 1}}, "film's_atoms_within_4_Å_of_that_centre": "N -2.23 -1.10 -0.86; N 2.53 0.30 -0.93; Al -0.79 2.60 0.35; Al 1.25 1.33 -2.10; N -1.32 -1.21 2.17; N 1.83 -0.94 2.06; Al -1.00 -0.78 -2.64; Al 0.92 1.06 2.57; N 0.71 2.74 -0.89; Al -1.93 -2.16 0.68; Al 2.14 -1.53 -1.38; Al 0.29 -2.14 2.06; N -0.67 1.99 2.17; Al 2.91 0.22 0.87; N -2.29 2.02 -0.74; N -0.36 0.93 -3.09; Al -1.94 0.48 2.57; N 2.23 1.85 1.57; N 0.61 -1.85 -2.73; Al -3.31 0.47 -0.42; N -0.39 -3.37 0.88; Al -1.69 2.16 -2.51; N 2.36 -2.88 -0.09; N -3.50 0.45 1.48; Al 2.20 3.20 0.14"}}, "cell 4": {"energy_above_the_free_gas_eV": {"r²SCAN+rVV10": 4.76, "rev-vdW-DF2": 4.65, "PBE0-D3(BJ)": 4.31, "r²SCAN": 5.12}, "r²SCAN+rVV10": {"zero-point_energy_above_the_free_gas's_eV": 0.03, "gas's_wavenumbers_per_cm": [130, 150, 260], "nearest_contacts_Å": "Kr···N 2.49, Kr···Al 2.51, Kr···Al 2.65, Kr···Al 2.69, Kr···N 2.71, Kr···N 2.72", "gas's_Bader_charge": -0.15, "from_its_centre_to_the_untouched_film's_nearest_atom_Å": 2.15, "film's_largest_move_Å": "N 0.35", "film's_strain_energy_eV": 0.96, "film's_bonds_changed": "none", "film's_atoms_within_4_Å_of_that_centre": "N 2.22 -0.61 -0.95; Al -1.47 0.28 2.01; Al 0.91 -1.14 -2.21; Al -0.29 2.67 0.15; N -2.65 -0.22 0.50; N -0.18 -1.24 2.42; N -0.54 1.93 1.98; N -0.81 -2.01 -1.91; N -1.30 2.18 -1.42; Al 2.10 1.08 -1.73; N 1.45 2.46 -0.64; Al -2.30 -1.89 -0.68; Al -2.68 0.82 -1.20; Al 2.52 -1.86 0.46; Al 1.42 -0.33 2.84; Al -0.08 -2.84 1.53; N 1.03 0.44 -3.20; N 2.32 1.29 2.34; N 1.23 -3.39 0.15; Al 2.62 2.35 0.86; Al -0.27 1.90 -3.09; N -1.67 -3.19 0.63; Al 0.22 -3.44 -1.51; N -2.96 -0.55 -2.51; N 2.80 -1.58 2.34"}}, "cell 5": {"energy_above_the_free_gas_eV": {"r²SCAN+rVV10": 4.31, "rev-vdW-DF2": 4.3, "PBE0-D3(BJ)": 3.81, "r²SCAN": 4.64}, "r²SCAN+rVV10": {"zero-point_energy_above_the_free_gas's_eV": 0.03, "gas's_wavenumbers_per_cm": [130, 180, 240], "nearest_contacts_Å": "Kr···Al 2.40, Kr···Al 2.62, Kr···N 2.63, Kr···N 2.77, Kr···N 2.80, Kr···Al 2.84", "gas's_Bader_charge": -0.16, "from_its_centre_to_the_untouched_film's_nearest_atom_Å": 0.85, "film's_largest_move_Å": "N 1.82", "film's_strain_energy_eV": 1.38, "part_of_that_which_stays_once_the_film_is_relaxed_without_the_gas_eV": 0.8, "film's_bonds_changed": {"broken": {"Al–N": 3}, "made": {"Al–N": 4}}, "film's_atoms_within_4_Å_of_that_centre": "Al 2.22 -0.90 -0.15; Al -2.10 1.04 -1.17; N -1.85 1.80 0.51; N 2.14 0.34 -1.72; N 1.56 -1.83 1.44; Al -0.87 1.72 2.09; N -2.57 -0.86 -1.04; Al 0.22 -1.29 2.60; N 0.37 0.53 2.86; Al 0.64 0.02 -2.86; Al -2.21 -1.85 0.57; N -0.67 1.39 -2.53; N -0.76 -2.90 -0.16; N 2.87 0.88 0.93; Al 2.50 1.91 -0.65; Al -1.41 -2.25 -1.85; N -1.67 -1.61 2.35; Al 1.00 -3.22 0.29; N -0.01 -1.78 -2.99; N 1.20 3.25 -0.69; N 2.23 -2.61 -1.08; Al 2.17 0.91 2.78; Al 0.51 2.84 -2.32"}}}, "run_times": ["r²SCAN+rVV10 relaxation and vibrations of the free gas, in VASP (1 atoms): 47 s on 16 vCPUs (AMD EPYC).", "single points in r²SCAN+rVV10, then rev-vdW-DF2, then r²SCAN, then PBE0-D3(BJ), in VASP, 16 runs (1 to 109 atoms): 177 to 1,229 s each on 16 vCPUs (AMD EPYC, Intel Xeon).", "r²SCAN+rVV10 relaxation of the film alone, in VASP, 15 runs (108 atoms): 91 to 993 s each on 16 vCPUs (AMD EPYC, Intel Xeon).", "the search for sites and paths with the learned potential PET-MAD-S 1.6, 5 runs (109 atoms): 6,854 to 12,637 s each on 16 vCPUs (AMD EPYC, Intel Xeon).", "r²SCAN+rVV10 relaxation of the gas at a site, in VASP, 11 runs (109 atoms): 101 to 177 s each on 16 vCPUs (AMD EPYC, Intel Xeon).", "r²SCAN+rVV10 search for the saddle at a top, in VASP, 53 runs (109 atoms): 226 to 2,781 s each on 16 vCPUs (AMD EPYC, Intel Xeon).", "r²SCAN+rVV10 relaxations from both sides of the highest top, in VASP, 5 runs (109 atoms): 581 to 1,294 s each on 16 vCPUs (AMD EPYC, Intel Xeon).", "single points in r²SCAN+rVV10, in VASP, 10 runs (108 atoms): 152 to 249 s each on 16 vCPUs (AMD EPYC, Intel Xeon).", "r²SCAN+rVV10 vibrations of the gas in the held film, in VASP, 10 runs (109 atoms): 287 to 518 s each on 16 vCPUs (AMD EPYC, Intel Xeon)."]}